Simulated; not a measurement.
{"formula": "Mg2Ag3", "space_group": "I4/mmm", "property": "plasma frequency and Fermi velocity", "method": {"name": "r²SCAN", "program": "The DFT code and BoltzTraP2 26.3.1", "known_error": "In our tests on 28 metals, its plasma frequencies missed the measured ones by 13% in the median and were mostly too high, most of all in the magnets Fe and FeSn, at 1.7 and 2.6 times the measured."}, "notes": ["BoltzTraP2 interpolated the bands from 1380 irreducible k-points. The sums over the Fermi surface are at 300 K, without spin–orbit coupling. The plasma frequency is Drude's, unscreened. All electrons are taken to have one mean free path λ, which isn't calculated. Correlations that make electrons heavier are left out."], "values": {"plasma_frequency_eV": 7.98, "rms_fermi_velocity_1e5_m_per_s": 12.5, "resistivity_times_mean_free_path_1e-16_ohm_m2": 9.96, "lowest_plasma_frequency_eV": 7.67, "highest_plasma_frequency_eV": 8.13, "resistivity_times_mean_free_path_along_best_axis_1e-16_ohm_m2": 9.58, "resistivity_times_mean_free_path_along_worst_axis_1e-16_ohm_m2": 10.8}, "structure": {"cell": {"a": 3.367, "c": 15.712}, "sites": [["Mg", "4e", 0, 0, 0.3972], ["Ag", "2a", 0, 0, 0], ["Ag", "4e", 0, 0, 0.1999]], "relaxed_in": "r²SCAN", "starting_structure": "a calculated one from the Alexandria database"}, "ground_state": {"method": "r²SCAN", "program": "dft", "energy_above_hull_meV_per_atom": 11, "magnetic_order": "none"}, "notes_on_the_results": {"notes": ["The plasma frequency is 8.13 eV in the ab plane and 7.67 along c, with a root mean square of 7.98. On their own k-mesh, these sums have 0.28 states per eV and atom at the Fermi level.", "The resistivity times λ is 9.58 × 10⁻¹⁶ Ω m² in the ab plane and 10.8 along c, with a harmonic mean of 9.96."]}, "run_times": {"this_property": ["r²SCAN single point with band energies, 5 runs (5 atoms, 512 k-points): from 13 s (bands at 87 k-points) to 20 s (bands at 320 k-points) on 4 vCPUs (AMD EPYC), summing to 92 s.", "r²SCAN single point with band energies, 2 runs (5 atoms, 512 k-points): 10 s (bands at 525 k-points) and 13 s (bands at 1,380 k-points) on 16 vCPUs (AMD EPYC).", "BoltzTraP2, band interpolation and Boltzmann transport, 4 runs (5 atoms, 4 bands): from 8 s (87 irreducible k-points) to 17 s (1,380 irreducible k-points) on 4 vCPUs (AMD EPYC), summing to 42 s.", "Together these used 15 vCPU-minutes."]}}